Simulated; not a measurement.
{"formula": "Ba2CaCrO6", "space_group": "Fm-3m", "property": "lattice thermal conductivity", "of": {"temperature_K": 300}, "method": {"name": "the phonons' Boltzmann equation with three-phonon, four-phonon and isotope scattering, and wave-like tunnelling between branches, on forces from r²SCAN", "program": "The DFT code, phono3py 4.13 and FourPhonon 1.3, with our own scripts for the force constants", "known_error": "In our tests near 300 K, some in PBEsol, crystals that were too anharmonic for this method or had imaginary modes came out at 0.3 to 4 times the measured value."}, "notes": ["The crystal is taken as perfectly ordered, and any mixing of its elements on one kind of site, as in a solid solution, would usually lower the conductivity, and greatly if their masses differ widely.", "Wavevectors q are in the reciprocal axes of the conventional cell."], "caution": "Some of these results are doubtful; see the notes after them.", "values": {"conductivity_W_per_m_K": null}, "structure": {"cell": {"a": 8.208}, "sites": [["Ba", "8c", 0.25, 0.25, 0.25], ["Ca", "4a", 0, 0, 0], ["Cr", "4b", 0.5, 0.5, 0.5], ["O", "24e", 0.2768, 0, 0]], "relaxed_in": "r²SCAN", "starting_structure": "a calculated one from the Open Quantum Materials Database"}, "ground_state": {"method": "r²SCAN", "program": "dft", "energy_above_hull_meV_per_atom": 98, "magnetic_order": "none"}, "notes_on_the_results": {"notes": ["The conductivity isn't settled, since at 300 K the calculated widths of its phonons are on average 8.6% of their frequencies, and we trust this perturbation theory only up to 8%. The fitted force constants give no imaginary phonon.", "The solution itself came to 2.51 W/(m K), as a mean over directions. That and the figures below may be far off, and count as no values. In our tests, crystals that were too anharmonic mostly came out at 0.4 to 0.9 times their measured conductivities, but CuI at 4 times. The force constants were fitted to the forces in 52 randomly displaced supercells, with Born charges found by perturbation theory with r²SCAN.", "The heat capacity is 2.47 MJ/(m³ K). In displacements as large as classical thermal motion's, the cubic forces are 16% of the harmonic ones. The strongest bonds set that figure, which says little of a loosely held atom. Over all the modes, most of which carry little heat, the phonons' widths are on average 8.6% of their frequencies. Four-phonon collisions make 12% of the scattering of those that carry the heat.", "Half of the heat is carried by phonons below 57 cm⁻¹, and nine tenths below 229, in a spectrum that reaches 759 and whose widest gap runs from 687 to 738. Half is carried by free paths of over 9.3 nm, in modes that hold 0.85% of the heat capacity. Half is carried by phonons that are faster than 2.9 km/s, and half by those that live longer than 3.8 ps. These medians follow whichever modes still carry the heat, so more scattering can raise them.", "By frequency, in steps of 50 cm⁻¹ from zero, the shares of the heat are 40, 25, 13, 11, 2 and 5%, with 4% above 300. By branch, counted from the lowest at each wavevector, the first 6 carry 18, 18, 25, 2, 3 and 2%, and the other 24 together 33%.", "These are the 8 modes with the largest shares of the heat on this mesh of 729 wavevectors, each with its number of equivalent wavevectors, its frequency, speed and lifetime, and their joint share: branch 3 at q = (1/9, 1/9, 1/9), ×8, 46 cm⁻¹, 5.5 km/s, 15 ps, 13.3%; branch 3 at q = (2/9, 0, 0), ×6, 54 cm⁻¹, 5.3 km/s, 11 ps, 6.6%; branch 2 at q = (1/9, 1/9, 1/9), ×8, 27 cm⁻¹, 3.2 km/s, 17 ps, 5.3%; branch 1 at q = (1/9, 1/9, 1/9), ×8, 27 cm⁻¹, 3.2 km/s, 17 ps, 5.3%; branch 1 at q = (2/9, 0, 0), ×6, 28 cm⁻¹, 2.9 km/s, 16 ps, 2.9%; branch 2 at q = (2/9, 0, 0), ×6, 28 cm⁻¹, 2.9 km/s, 16 ps, 2.9%; branch 1 at q = (1/3, 1/9, 1/9), ×24, 46 cm⁻¹, 2.5 km/s, 6.4 ps, 2.7%; branch 3 at q = (2/9, 2/9, 0), ×12, 70 cm⁻¹, 4.0 km/s, 4.4 ps, 2.5%. The modes nearest Γ also stand for the longer waves that the mesh misses, so their shares, and those of the lowest frequencies, depend on the mesh.", "It would be 12% higher without four-phonon scattering, the same with one isotope of each element, and the same by relaxation times, which treat every collision as resisting the flow. Tunnelling between modes gives 22% of it, or 0.56 W/(m K), which is left out of the shares of the heat above. Our own correction for the longest sound waves, which phono3py's mesh samples poorly, gives 13% of the conductivity. In grains of 100 nm, whose walls scatter every phonon, it is 2.11 W/(m K), or 84% as much. That includes 0.56 W/(m K) of tunnelling, which was calculated again with the walls' scattering added to the modes' widths. Of the heat in those grains, tunnelling aside, half is carried below 79 cm⁻¹ and nine tenths below 257, and the lowest three branches carry 51%. Tunnelling isn't calculated again for the mean values without four-phonon scattering and with one isotope of each element, but is held at 0.56 W/(m K).", "By the fitted force constants, the lowest optical mode at Γ is 85 cm⁻¹, with 100% of its kinetic energy on O; and the lowest mode of the waves that double the cell, at X, is 64 cm⁻¹, moving the atoms mostly across the wavevector, with 92% of its kinetic energy on Ba. A mode can be low because its atoms are heavy, so these shares needn't show which atom is held most loosely.", "At 300 K its phonons are strongly damped. Heat then also shifts their frequencies, which is left out, and can change the value by a third or more.", "A separate calculation of its harmonic spectrum, by frozen waves, found no imaginary mode at its own wavevectors.", "The remaining notes are on the crystal's structure and ground state.", "At its size, the gap in r²SCAN is typically 20 to 40% too narrow, by our tests, and can be under half the real one."]}, "run_times": {"this_property": ["Drawing of randomly displaced supercells: 1 s on 4 vCPUs (Intel Xeon).", "r²SCAN single point, 30 runs: from 7 s (50 atoms, 2×2×2 k-mesh) to 27 s (50 atoms, 16 k-points) on 16 vCPUs (Intel Xeon), summing to 7.0 min.", "r²SCAN single point, 26 runs: from 13 s (30 atoms, 12 k-points) to 45 s (40 atoms, 12 k-points) on 4 vCPUs (Intel Xeon), summing to 14 min.", "r²SCAN DFPT permittivity and Born charges with their ground state (10 atoms, 7×7×7 k-mesh, further k-points of its own for the field's response): 12 s on 16 vCPUs (Intel Xeon).", "phono3py and FourPhonon, phonon Boltzmann transport with three-phonon scattering and randomly sampled four-phonon processes, after a fit of force constants to given forces (10 atoms, 729 three-phonon q-points): 45 s on 16 vCPUs (AMD EPYC).", "Together these used 3.0 vCPU-hours."]}}